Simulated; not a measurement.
{"formula": "C14H19NO3", "space_group": "Cc", "property": "Bader charges", "method": {"name": "r²SCAN+rVV10, with Bader's analysis of the density", "program": "our DFT code", "known_error": "In our tests on over 100 crystals, our DFT code's and VASP's mean charges of an element differed by 0.01 e in the median, and by about 0.3 e at most, in perchlorates, where our DFT code's match a calculation with all the electrons."}, "notes": ["Sites are numbered by element in the order of the structure's list, and are given only where an element's atoms differ by 0.05 e or more.", "A Bader charge is not an oxidation state: in a salt it's usually smaller, and in an alloy it also counts how the atoms share the space.", "Our own script averages the atoms' charges, and gives any maximum of the density on a bond between two like atoms of a non-metal or metalloid to those atoms.", "The remaining notes are on the crystal's structure and ground state.", "In a crystal of molecules, the gap in r²SCAN+rVV10 was typically 35 to 45% narrower than by G₀W₀ in our tests."], "structure": {"cell": {"a": 10.802, "b": 15.234, "c": 7.873, "beta": 108.15}, "sites": [["C", "4a", 0, 0.0228, 0], ["C", "4a", 0.0238, 0.4602, 0.6084], ["C", "4a", 0.0388, 0.2939, 0.4273], ["C", "4a", 0.0609, 0.2007, 0.9854], ["C", "4a", 0.1026, 0.0597, 0.1348], ["C", "4a", 0.1327, 0.1486, 0.1304], ["C", "4a", 0.1512, 0.4301, 0.5805], ["C", "4a", 0.1573, 0.3302, 0.5727], ["C", "4a", 0.2964, 0.1432, 0.4122], ["C", "4a", 0.3131, 0.4563, 0.2097], ["C", "4a", 0.4056, 0.076, 0.9631], ["C", "4a", 0.4254, 0.425, 0.36], ["C", "4a", 0.4114, 0.1758, 0.9536], ["C", "4a", 0.4584, 0.3367, 0.3543], ["H", "4a", 0.0224, 0.468, 0.1117], ["H", "4a", 0.023, 0.4363, 0.7396], ["H", "4a", 0.0425, 0.3158, 0.2961], ["H", "4a", 0.0427, 0.2221, 0.4258], ["H", "4a", 0.1586, 0.0188, 0.2442], ["H", "4a", 0.1566, 0.4575, 0.4548], ["H", "4a", 0.167, 0.3081, 0.0523], ["H", "4a", 0.1592, 0.3035, 0.7028], ["H", "4a", 0.2286, 0.1149, 0.4757], ["H", "4a", 0.2477, 0.311, 0.5478], ["H", "4a", 0.2841, 0.4353, 0.8437], ["H", "4a", 0.3158, 0.0556, 0.9885], ["H", "4a", 0.3542, 0.0912, 0.3786], ["H", "4a", 0.328, 0.2008, 0.8461], ["H", "4a", 0.3611, 0.1896, 0.5016], ["H", "4a", 0.4027, 0.0483, 0.8332], ["H", "4a", 0.4013, 0.2962, 0.2455], ["H", "4a", 0.4037, 0.2028, 0.0785], ["H", "4a", 0.4801, 0.4534, 0.0063], ["O", "4a", 0.0845, 0.2869, 0.9707], ["O", "4a", 0.2278, 0.1914, 0.2564], ["O", "4a", 0.268, 0.4087, 0.0749], ["N", "4a", 0.2635, 0.4641, 0.7212]], "relaxed_in": "r²SCAN+rVV10", "starting_structure": "a measured one from the Crystallography Open Database"}, "values": {"mean_charges_e": {"C": 0.25, "H": 0.08, "O": -1.22, "N": -1.3}, "charges_of_unlike_sites_e": {"C1": -0.02, "C2": 0.01, "C3": 0.03, "C4": 0.57, "C5": -0.03, "C6": 0.53, "C7": 0.39, "C8": 0.01, "C9": 0.46, "C10": 1.49, "C11": 0.02, "C12": -0.02, "C13": 0.03, "C14": -0.01, "H1": 0.0, "H2": 0.01, "H3": -0.01, "H4": -0.01, "H5": 0.06, "H6": 0.04, "H7": 0.64, "H8": 0.02, "H9": 0.03, "H10": 0.01, "H11": 0.48, "H12": -0.01, "H13": 0.05, "H14": 0.0, "H15": 0.07, "H16": -0.02, "H17": 0.09, "H18": 0.0, "H19": 0.06, "O1": -1.21, "O2": -1.16, "O3": -1.27}, "mean_basin_volumes_Å3": {"C": 8.8, "H": 6.2, "O": 15.1, "N": 13.2}}, "ground_state": {"method": "r²SCAN+rVV10", "program": "our DFT code", "energy_above_hull_meV_per_atom": 135, "magnetic_order": "none"}, "notes_on_the_results": {"notes": ["The basins leave out 3% of the cell, where the density is under 0.001 electrons per bohr³.", "The remaining notes are on the crystal's structure and ground state.", "Its volume ends 6% smaller than in the measured structure from which it began. The calculation leaves out thermal and zero-point expansion."]}, "run_times": {"this_property": ["Our DFT code, r²SCAN+rVV10 single point with Bader charges (74 atoms, 80 k-points): 48 s on 16 vCPUs (Intel Xeon)."]}}